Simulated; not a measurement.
{"formula": "PbCo2V2O8", "space_group": "I4_1cd", "property": "refractive index and optical absorption", "method": {"name": "r²SCAN+U by independent particles, moved to HSE06's gap, without excitons, local fields, phonons or spin–orbit coupling", "program": "dft", "known_error": "We have no test on magnets, and in our tests on 54 other crystals with direct gaps over 1.2 eV, it missed the refractive index measured below the gap by 3% on average."}, "notes": ["In a magnet one shift for all transitions is crude, and those within an ion's own shell, which colour many such crystals, are missing. If p, d or f levels of Pb form a band edge, spin–orbit coupling mixes them, which can brighten a weak or forbidden transition, though not one that parity forbids.", "The onsets share the error of HSE06's gap. In our tests on 44 magnetic insulators of 3d metals, HSE06 missed the measured gap, mostly an edge of absorption, by 0.7 eV on average, and was usually too wide.", "The remaining notes are on the crystal's structure and ground state.", "In our tests on oxides, the gap in r²SCAN with a U missed measured ones by 0.5 eV on average, and was about as often too wide as too narrow.", "r²SCAN+U can choose the wrong magnetic order, or give one to a crystal that really has none."], "structure": {"cell": {"a": 12.37, "c": 8.48}, "sites": [["Pb", "8a", 0, 0, 0], ["Co", "16b", 0.1677, 0.1718, 0.3329], ["V", "16b", 0.0796, 0.2634, 0.9644], ["O", "16b", 0.0018, 0.1758, 0.3655], ["O", "16b", 0.0049, 0.3528, 0.5609], ["O", "16b", 0.1569, 0.1873, 0.0925], ["O", "16b", 0.1606, 0.3292, 0.8284]], "relaxed_in": "r²SCAN+U (U = 2.3 eV on Co and 1 eV on V)", "starting_structure": "a calculated one from the Materials Project"}, "values": {"refractive_index_at_long_wavelengths": 2.25, "electronic_permittivity": 5.04, "refractive_index_at_589_nm": 2.34, "refractive_index_at_589_nm_by_polarisation": {"across c": 2.35, "along c": 2.32}, "birefringence_at_long_wavelengths": 0.035, "birefringence_at_589_nm": 0.035, "abbe_number": 17, "onset_of_direct_absorption_at_1_per_μm_eV": 3.67, "onset_above_band_gap_eV": 0.07, "onset_of_direct_absorption_at_10_per_μm_eV": 3.82, "direct_absorption_at_589_nm_per_μm": 0, "efficiency_of_an_ideal_solar_cell_0.5_μm_thick_by_direct_absorption_percent": 0.7}, "ground_state": {"method": "r²SCAN+U", "program": "dft", "energy_above_hull_meV_per_atom": 0, "magnetic_order": "antiferromagnetic"}, "notes_on_the_results": {"notes": ["Every transition is moved up by 0.89 eV, which makes the least direct gap 3.61 eV, as in HSE06. That is also its band gap.", "The transition across r²SCAN+U's least direct gap, at Γ, is forbidden or nearly so: its Kane energy 2|p|²/m is under 0.01 eV. The first transition at that point whose mean Kane energy is 1 eV or more lies 0.86 eV higher.", "The polarisations' onsets lie close together: their spread, from where one reaches 1 per μm to where all do, is 0.04 eV.", "Up to 11 eV, the mean ε₂, smoothed, has peaks of 6.2 at 5.6 eV and 7.3 at 8.2 eV."]}, "run_times": {"this_property": ["HSE06 single point (52 atoms, 2×2×2 k-mesh, spin-polarised): 29 min on 16 vCPUs (AMD EPYC).", "r²SCAN+U single point with independent-particle optics, 2 runs (52 atoms, 81 k-points, spin-polarised): 12 min (1 k-point for the optics, 158 empty bands) and 39 min (224 empty bands) on 16 vCPUs.", "Together these used 21 vCPU-hours."]}}